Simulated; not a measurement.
{"series": "Core levels after adsorption of SiMe3(OMe) on the bare (100) faces of cubic nitrides and carbides", "what_changes": "the compound", "about": "These values are gathered from the members' own records, and the series may have further members that aren't given here. A pair of members is compared in the methods that have both. The methods disagree on it if two put it in opposite orders, each by more than any stated margin, and it's otherwise too close to tell if one is within that margin. Signs are counted likewise. A percentage is null where the mean size is within the margin. Agreement between methods doesn't show that they're right.", "quantities": [{"quantity": "Si 2p3/2 binding energy from the Fermi level, in eV", "methods_and_checks": ["Plane-wave PAW DFT in VASP 6.6.1, as the difference of total energies with and without a core hole, corrected on a surface for the hole's periodic images. Each functional takes the same structure, which r²SCAN+rVV10 in our DFT code relaxed, mostly from a learned potential's proposal. Each element's binding energies are tied to one measured line, so the functionals' agreement on their size shows little, and it's their changes between members that test them. The runs have a frozen core, and on our test molecules r²SCAN's 2p shifts of Al, Si, P and S were on average 6 to 7% larger than all-electron PySCF's, by up to 0.6 eV, and some metals' were off by as large a share or more. A small shift whose initial- and final-state parts nearly cancel can be off by a larger one. A member with unlike atoms of an element gives the sort that its note names. Unless the quantity names an element, that atom can be of another element from one member to the next, as the one that binds comes first. Outside metals each face has its own zero, its vacuum level, so a change of binding energy between faces includes that of their potentials, and spectra wouldn't show it as it stands. Members can differ in their site and coverage, and their own records have the known errors."], "members": [{"member": "bare TiN(100)", "note": "2p3/2 of Si in SiMe3(OMe), bonded to O and 3 C; its own record has a doubt; its sort is unchecked against measurements. With a hole in every cell the work function is under 2 eV, so the species probably draws too many electrons.", "r²SCAN": 102.92, "RPBE": 102.7, "PBEsol": 102.63}, {"member": "bare cubic TaN(100), distorted", "note": "2p3/2 of Si in SiMe3(OMe), bonded to O and 3 C; its own record has a doubt; its sort is unchecked against measurements. Here the slab is probably too thin or too distorted, so Ta's lines may be off by 0.8 eV, which can be most of a shift, and others are less sure. With a hole in every cell the work function is under 2 eV, so the species probably draws too many electrons.", "r²SCAN": 102.87, "RPBE": 102.69, "PBEsol": 102.58}], "agreement": {"margin": 0.1, "all methods": {"on_each_member's_sign": {"agree": 2, "disagree": 0}, "on_each_pair's_order": {"agree": 0, "disagree": 0, "too_close_to_tell": 1}}, "RPBE against r²SCAN": {"on_each_member's_sign": {"agree": 2, "disagree": 0}, "on_each_pair's_order": {"agree": 0, "disagree": 0, "too_close_to_tell": 1}, "mean_difference": -0.2, "mean_absolute_difference_as_percent_of_the_mean_size": 0.2, "mean_absolute_difference_in_changes_between_members_as_percent_of_their_mean_size": null}, "PBEsol against r²SCAN": {"on_each_member's_sign": {"agree": 2, "disagree": 0}, "on_each_pair's_order": {"agree": 0, "disagree": 0, "too_close_to_tell": 1}, "mean_difference": -0.29, "mean_absolute_difference_as_percent_of_the_mean_size": 0.3, "mean_absolute_difference_in_changes_between_members_as_percent_of_their_mean_size": null}}}, {"quantity": "shift from free SiMe3(OMe)'s Si bonded to O and 3 C, in eV", "methods_and_checks": ["Plane-wave PAW DFT in VASP 6.6.1, as the difference of total energies with and without a core hole, corrected on a surface for the hole's periodic images. Each functional takes the same structure, which r²SCAN+rVV10 in our DFT code relaxed, mostly from a learned potential's proposal. Each element's binding energies are tied to one measured line, so the functionals' agreement on their size shows little, and it's their changes between members that test them. The runs have a frozen core, and on our test molecules r²SCAN's 2p shifts of Al, Si, P and S were on average 6 to 7% larger than all-electron PySCF's, by up to 0.6 eV, and some metals' were off by as large a share or more. A small shift whose initial- and final-state parts nearly cancel can be off by a larger one. A member with unlike atoms of an element gives the sort that its note names. Unless the quantity names an element, that atom can be of another element from one member to the next, as the one that binds comes first. Outside metals each face has its own zero, its vacuum level, so a change of binding energy between faces includes that of their potentials, and spectra wouldn't show it as it stands. Members can differ in their site and coverage, and their own records have the known errors."], "members": [{"member": "bare TiN(100)", "note": "2p3/2 of Si in SiMe3(OMe), bonded to O and 3 C; counted from free SiMe3(OMe)'s Si bonded to O and 3 C; its own record has a doubt; its sort is unchecked against measurements. With a hole in every cell the work function is under 2 eV, so the species probably draws too many electrons.", "r²SCAN": -0.69, "RPBE": -0.9, "PBEsol": -0.77}, {"member": "bare cubic TaN(100), distorted", "note": "2p3/2 of Si in SiMe3(OMe), bonded to O and 3 C; counted from free SiMe3(OMe)'s Si bonded to O and 3 C; its own record has a doubt; its sort is unchecked against measurements. Here the slab is probably too thin or too distorted, so Ta's lines may be off by 0.8 eV, which can be most of a shift, and others are less sure. With a hole in every cell the work function is under 2 eV, so the species probably draws too many electrons.", "r²SCAN": -0.16, "RPBE": -0.35, "PBEsol": -0.23}], "agreement": {"margin": 0.1, "all methods": {"on_each_member's_sign": {"agree": 2, "disagree": 0}, "on_each_pair's_order": {"agree": 1, "disagree": 0}}, "RPBE against r²SCAN": {"on_each_member's_sign": {"agree": 2, "disagree": 0}, "on_each_pair's_order": {"agree": 1, "disagree": 0}, "mean_difference": -0.2, "mean_absolute_difference_as_percent_of_the_mean_size": 47.1, "mean_absolute_difference_in_changes_between_members_as_percent_of_their_mean_size": 3.8}, "PBEsol against r²SCAN": {"on_each_member's_sign": {"agree": 2, "disagree": 0}, "on_each_pair's_order": {"agree": 1, "disagree": 0}, "mean_difference": -0.075, "mean_absolute_difference_as_percent_of_the_mean_size": 17.6, "mean_absolute_difference_in_changes_between_members_as_percent_of_their_mean_size": 1.9}}}, {"quantity": "O 1s binding energy from the Fermi level, in eV", "methods_and_checks": ["Plane-wave PAW DFT in VASP 6.6.1, as the difference of total energies with and without a core hole, corrected on a surface for the hole's periodic images. Each functional takes the same structure, which r²SCAN+rVV10 in our DFT code relaxed, mostly from a learned potential's proposal. Each element's binding energies are tied to one measured line, so the functionals' agreement on their size shows little, and it's their changes between members that test them. The runs have a frozen core, and on our test molecules r²SCAN's 2p shifts of Al, Si, P and S were on average 6 to 7% larger than all-electron PySCF's, by up to 0.6 eV, and some metals' were off by as large a share or more. A small shift whose initial- and final-state parts nearly cancel can be off by a larger one. A member with unlike atoms of an element gives the sort that its note names. Unless the quantity names an element, that atom can be of another element from one member to the next, as the one that binds comes first. Outside metals each face has its own zero, its vacuum level, so a change of binding energy between faces includes that of their potentials, and spectra wouldn't show it as it stands. Members can differ in their site and coverage, and their own records have the known errors."], "members": [{"member": "bare TiN(100)", "note": "1s of O in SiMe3(OMe), bonded to C and Si, and to Ti of the surface; its own record has a doubt; its sort is unchecked against measurements. With a hole in every cell the work function is under 2 eV, so the species probably draws too many electrons.", "r²SCAN": 534.13, "RPBE": 533.91, "PBEsol": 533.98}, {"member": "bare cubic TaN(100), distorted", "note": "1s of O in SiMe3(OMe), bonded to C and Si, and to Ta of the surface; its own record has a doubt; its sort is unchecked against measurements. Here the slab is probably too thin or too distorted, so Ta's lines may be off by 0.8 eV, which can be most of a shift, and others are less sure. With a hole in every cell the work function is under 2 eV, so the species probably draws too many electrons.", "r²SCAN": 534.2, "RPBE": 534.02, "PBEsol": 534.06}], "agreement": {"margin": 0.1, "all methods": {"on_each_member's_sign": {"agree": 2, "disagree": 0}, "on_each_pair's_order": {"agree": 0, "disagree": 0, "too_close_to_tell": 1}}, "RPBE against r²SCAN": {"on_each_member's_sign": {"agree": 2, "disagree": 0}, "on_each_pair's_order": {"agree": 0, "disagree": 0, "too_close_to_tell": 1}, "mean_difference": -0.2, "mean_absolute_difference_as_percent_of_the_mean_size": 0.0, "mean_absolute_difference_in_changes_between_members_as_percent_of_their_mean_size": null}, "PBEsol against r²SCAN": {"on_each_member's_sign": {"agree": 2, "disagree": 0}, "on_each_pair's_order": {"agree": 0, "disagree": 0, "too_close_to_tell": 1}, "mean_difference": -0.145, "mean_absolute_difference_as_percent_of_the_mean_size": 0.0, "mean_absolute_difference_in_changes_between_members_as_percent_of_their_mean_size": null}}}, {"quantity": "shift from free SiMe3(OMe)'s O bonded to C and Si, in eV", "methods_and_checks": ["Plane-wave PAW DFT in VASP 6.6.1, as the difference of total energies with and without a core hole, corrected on a surface for the hole's periodic images. Each functional takes the same structure, which r²SCAN+rVV10 in our DFT code relaxed, mostly from a learned potential's proposal. Each element's binding energies are tied to one measured line, so the functionals' agreement on their size shows little, and it's their changes between members that test them. The runs have a frozen core, and on our test molecules r²SCAN's 2p shifts of Al, Si, P and S were on average 6 to 7% larger than all-electron PySCF's, by up to 0.6 eV, and some metals' were off by as large a share or more. A small shift whose initial- and final-state parts nearly cancel can be off by a larger one. A member with unlike atoms of an element gives the sort that its note names. Unless the quantity names an element, that atom can be of another element from one member to the next, as the one that binds comes first. Outside metals each face has its own zero, its vacuum level, so a change of binding energy between faces includes that of their potentials, and spectra wouldn't show it as it stands. Members can differ in their site and coverage, and their own records have the known errors."], "members": [{"member": "bare TiN(100)", "note": "1s of O in SiMe3(OMe), bonded to C and Si, and to Ti of the surface; counted from free SiMe3(OMe)'s O bonded to C and Si; its own record has a doubt; its sort is unchecked against measurements. With a hole in every cell the work function is under 2 eV, so the species probably draws too many electrons.", "r²SCAN": -0.74, "RPBE": -0.95, "PBEsol": -0.79}, {"member": "bare cubic TaN(100), distorted", "note": "1s of O in SiMe3(OMe), bonded to C and Si, and to Ta of the surface; counted from free SiMe3(OMe)'s O bonded to C and Si; its own record has a doubt; its sort is unchecked against measurements. Here the slab is probably too thin or too distorted, so Ta's lines may be off by 0.8 eV, which can be most of a shift, and others are less sure. With a hole in every cell the work function is under 2 eV, so the species probably draws too many electrons.", "r²SCAN": -0.1, "RPBE": -0.3, "PBEsol": -0.13}], "agreement": {"margin": 0.1, "all methods": {"on_each_member's_sign": {"agree": 1, "disagree": 0, "too_close_to_tell": 1}, "on_each_pair's_order": {"agree": 1, "disagree": 0}}, "RPBE against r²SCAN": {"on_each_member's_sign": {"agree": 1, "disagree": 0, "too_close_to_tell": 1}, "on_each_pair's_order": {"agree": 1, "disagree": 0}, "mean_difference": -0.205, "mean_absolute_difference_as_percent_of_the_mean_size": 48.8, "mean_absolute_difference_in_changes_between_members_as_percent_of_their_mean_size": 1.6}, "PBEsol against r²SCAN": {"on_each_member's_sign": {"agree": 1, "disagree": 0, "too_close_to_tell": 1}, "on_each_pair's_order": {"agree": 1, "disagree": 0}, "mean_difference": -0.04, "mean_absolute_difference_as_percent_of_the_mean_size": 9.5, "mean_absolute_difference_in_changes_between_members_as_percent_of_their_mean_size": 3.1}}}, {"quantity": "C 1s binding energy from the Fermi level, in eV", "methods_and_checks": ["Plane-wave PAW DFT in VASP 6.6.1, as the difference of total energies with and without a core hole, corrected on a surface for the hole's periodic images. Each functional takes the same structure, which r²SCAN+rVV10 in our DFT code relaxed, mostly from a learned potential's proposal. Each element's binding energies are tied to one measured line, so the functionals' agreement on their size shows little, and it's their changes between members that test them. The runs have a frozen core, and on our test molecules r²SCAN's 2p shifts of Al, Si, P and S were on average 6 to 7% larger than all-electron PySCF's, by up to 0.6 eV, and some metals' were off by as large a share or more. A small shift whose initial- and final-state parts nearly cancel can be off by a larger one. A member with unlike atoms of an element gives the sort that its note names. Unless the quantity names an element, that atom can be of another element from one member to the next, as the one that binds comes first. Outside metals each face has its own zero, its vacuum level, so a change of binding energy between faces includes that of their potentials, and spectra wouldn't show it as it stands. Members can differ in their site and coverage, and their own records have the known errors."], "members": [{"member": "bare TiN(100)", "note": "1s of C in SiMe3(OMe), bonded to 3 H and Si; its own record has a doubt; its sort is unchecked against measurements. With a hole in every cell the work function is under 2 eV, so the species probably draws too many electrons.", "r²SCAN": 285.75, "RPBE": 285.63, "PBEsol": 285.59}, {"member": "bare cubic TaN(100), distorted", "note": "1s of C in SiMe3(OMe), bonded to 3 H and Si; its own record has a doubt; its sort is unchecked against measurements. Here the slab is probably too thin or too distorted, so Ta's lines may be off by 0.8 eV, which can be most of a shift, and others are less sure.", "r²SCAN": 286.17, "RPBE": 285.98, "PBEsol": 286.0}], "agreement": {"margin": 0.1, "all methods": {"on_each_member's_sign": {"agree": 2, "disagree": 0}, "on_each_pair's_order": {"agree": 1, "disagree": 0}}, "RPBE against r²SCAN": {"on_each_member's_sign": {"agree": 2, "disagree": 0}, "on_each_pair's_order": {"agree": 1, "disagree": 0}, "mean_difference": -0.155, "mean_absolute_difference_as_percent_of_the_mean_size": 0.1, "mean_absolute_difference_in_changes_between_members_as_percent_of_their_mean_size": 16.7}, "PBEsol against r²SCAN": {"on_each_member's_sign": {"agree": 2, "disagree": 0}, "on_each_pair's_order": {"agree": 1, "disagree": 0}, "mean_difference": -0.165, "mean_absolute_difference_as_percent_of_the_mean_size": 0.1, "mean_absolute_difference_in_changes_between_members_as_percent_of_their_mean_size": 2.4}}}, {"quantity": "shift from free SiMe3(OMe)'s C bonded to 3 H and Si, in eV", "methods_and_checks": ["Plane-wave PAW DFT in VASP 6.6.1, as the difference of total energies with and without a core hole, corrected on a surface for the hole's periodic images. Each functional takes the same structure, which r²SCAN+rVV10 in our DFT code relaxed, mostly from a learned potential's proposal. Each element's binding energies are tied to one measured line, so the functionals' agreement on their size shows little, and it's their changes between members that test them. The runs have a frozen core, and on our test molecules r²SCAN's 2p shifts of Al, Si, P and S were on average 6 to 7% larger than all-electron PySCF's, by up to 0.6 eV, and some metals' were off by as large a share or more. A small shift whose initial- and final-state parts nearly cancel can be off by a larger one. A member with unlike atoms of an element gives the sort that its note names. Unless the quantity names an element, that atom can be of another element from one member to the next, as the one that binds comes first. Outside metals each face has its own zero, its vacuum level, so a change of binding energy between faces includes that of their potentials, and spectra wouldn't show it as it stands. Members can differ in their site and coverage, and their own records have the known errors."], "members": [{"member": "bare TiN(100)", "note": "1s of C in SiMe3(OMe), bonded to 3 H and Si; counted from free SiMe3(OMe)'s C bonded to 3 H and Si; its own record has a doubt; its sort is unchecked against measurements. With a hole in every cell the work function is under 2 eV, so the species probably draws too many electrons.", "r²SCAN": -1.35, "RPBE": -1.52, "PBEsol": -1.37}, {"member": "bare cubic TaN(100), distorted", "note": "1s of C in SiMe3(OMe), bonded to 3 H and Si; counted from free SiMe3(OMe)'s C bonded to 3 H and Si; its own record has a doubt; its sort is unchecked against measurements. Here the slab is probably too thin or too distorted, so Ta's lines may be off by 0.8 eV, which can be most of a shift, and others are less sure.", "r²SCAN": -0.36, "RPBE": -0.62, "PBEsol": -0.37}], "agreement": {"margin": 0.1, "all methods": {"on_each_member's_sign": {"agree": 2, "disagree": 0}, "on_each_pair's_order": {"agree": 1, "disagree": 0}}, "RPBE against r²SCAN": {"on_each_member's_sign": {"agree": 2, "disagree": 0}, "on_each_pair's_order": {"agree": 1, "disagree": 0}, "mean_difference": -0.215, "mean_absolute_difference_as_percent_of_the_mean_size": 25.1, "mean_absolute_difference_in_changes_between_members_as_percent_of_their_mean_size": 9.1}, "PBEsol against r²SCAN": {"on_each_member's_sign": {"agree": 2, "disagree": 0}, "on_each_pair's_order": {"agree": 1, "disagree": 0}, "mean_difference": -0.015, "mean_absolute_difference_as_percent_of_the_mean_size": 1.8, "mean_absolute_difference_in_changes_between_members_as_percent_of_their_mean_size": 1.0}}}, {"quantity": "shift from free SiMe3(OMe)'s C bonded to 3 H and O, in eV", "methods_and_checks": ["Plane-wave PAW DFT in VASP 6.6.1, as the difference of total energies with and without a core hole, corrected on a surface for the hole's periodic images. Each functional takes the same structure, which r²SCAN+rVV10 in our DFT code relaxed, mostly from a learned potential's proposal. Each element's binding energies are tied to one measured line, so the functionals' agreement on their size shows little, and it's their changes between members that test them. The runs have a frozen core, and on our test molecules r²SCAN's 2p shifts of Al, Si, P and S were on average 6 to 7% larger than all-electron PySCF's, by up to 0.6 eV, and some metals' were off by as large a share or more. A small shift whose initial- and final-state parts nearly cancel can be off by a larger one. A member with unlike atoms of an element gives the sort that its note names. Unless the quantity names an element, that atom can be of another element from one member to the next, as the one that binds comes first. Outside metals each face has its own zero, its vacuum level, so a change of binding energy between faces includes that of their potentials, and spectra wouldn't show it as it stands. Members can differ in their site and coverage, and their own records have the known errors."], "members": [{"member": "bare TiN(100)", "note": "1s of C in SiMe3(OMe), bonded to 3 H and O; counted from free SiMe3(OMe)'s C bonded to 3 H and O; its own record has a doubt; its sort is unchecked against measurements. With a hole in every cell the work function is under 2 eV, so the species probably draws too many electrons.", "r²SCAN": -1.64, "RPBE": -1.8, "PBEsol": -1.64}, {"member": "bare cubic TaN(100), distorted", "note": "1s of C in SiMe3(OMe), bonded to 3 H and O; counted from free SiMe3(OMe)'s C bonded to 3 H and O; its own record has a doubt; its sort is unchecked against measurements. Here the slab is probably too thin or too distorted, so Ta's lines may be off by 0.8 eV, which can be most of a shift, and others are less sure.", "r²SCAN": -1.21, "RPBE": -1.4, "PBEsol": -1.25}], "agreement": {"margin": 0.1, "all methods": {"on_each_member's_sign": {"agree": 2, "disagree": 0}, "on_each_pair's_order": {"agree": 1, "disagree": 0}}, "RPBE against r²SCAN": {"on_each_member's_sign": {"agree": 2, "disagree": 0}, "on_each_pair's_order": {"agree": 1, "disagree": 0}, "mean_difference": -0.175, "mean_absolute_difference_as_percent_of_the_mean_size": 12.3, "mean_absolute_difference_in_changes_between_members_as_percent_of_their_mean_size": 7.0}, "PBEsol against r²SCAN": {"on_each_member's_sign": {"agree": 2, "disagree": 0}, "on_each_pair's_order": {"agree": 1, "disagree": 0}, "mean_difference": -0.02, "mean_absolute_difference_as_percent_of_the_mean_size": 1.4, "mean_absolute_difference_in_changes_between_members_as_percent_of_their_mean_size": 9.3}}}, {"quantity": "shift from the substrate's own line, of a surface atom that the species has changed, in eV", "methods_and_checks": ["Plane-wave PAW DFT in VASP 6.6.1, as the difference of total energies with and without a core hole, corrected on a surface for the hole's periodic images. Each functional takes the same structure, which r²SCAN+rVV10 in our DFT code relaxed, mostly from a learned potential's proposal. Each element's binding energies are tied to one measured line, so the functionals' agreement on their size shows little, and it's their changes between members that test them. The runs have a frozen core, and on our test molecules r²SCAN's 2p shifts of Al, Si, P and S were on average 6 to 7% larger than all-electron PySCF's, by up to 0.6 eV, and some metals' were off by as large a share or more. A small shift whose initial- and final-state parts nearly cancel can be off by a larger one. A member with unlike atoms of an element gives the sort that its note names. Unless the quantity names an element, that atom can be of another element from one member to the next, as the one that binds comes first. Outside metals each face has its own zero, its vacuum level, so a change of binding energy between faces includes that of their potentials, and spectra wouldn't show it as it stands. Members can differ in their site and coverage, and their own records have the known errors."], "members": [{"member": "bare TiN(100)", "note": "2p3/2 of surface Ti bonded to 5 N, and to O of the species; its sort is unchecked against measurements", "r²SCAN": 0.18, "RPBE": 0.15, "PBEsol": 0.16}, {"member": "bare cubic TaN(100), distorted", "note": "4f7/2 of surface Ta bonded to 5 N, and to O of the species; its own record has a doubt; its sort is unchecked against measurements. Here the slab is probably too thin or too distorted, so Ta's lines may be off by 0.8 eV, which can be most of a shift, and others are less sure.", "r²SCAN": 0.03, "RPBE": 0.0, "PBEsol": 0.0}], "agreement": {"margin": 0.1, "all methods": {"on_each_member's_sign": {"agree": 1, "disagree": 0, "too_close_to_tell": 1}, "on_each_pair's_order": {"agree": 1, "disagree": 0}}, "RPBE against r²SCAN": {"on_each_member's_sign": {"agree": 1, "disagree": 0, "too_close_to_tell": 1}, "on_each_pair's_order": {"agree": 1, "disagree": 0}, "mean_difference": -0.03, "mean_absolute_difference_as_percent_of_the_mean_size": 28.6, "mean_absolute_difference_in_changes_between_members_as_percent_of_their_mean_size": 0.0}, "PBEsol against r²SCAN": {"on_each_member's_sign": {"agree": 1, "disagree": 0, "too_close_to_tell": 1}, "on_each_pair's_order": {"agree": 1, "disagree": 0}, "mean_difference": -0.025, "mean_absolute_difference_as_percent_of_the_mean_size": 23.8, "mean_absolute_difference_in_changes_between_members_as_percent_of_their_mean_size": 6.7}}}]}